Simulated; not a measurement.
{"formula": "Ba4SrTe5", "space_group": "I4/mmm", "property": "spin–orbit splittings at the band edges", "method": {"name": "r²SCAN with spin–orbit coupling", "program": "dft", "known_error": "In our tests on 11 semiconductors with no atom heavier than tellurium, r²SCAN's split-off energies were typically 5% under the measured ones (in Carrier and Wei, arXiv:cond-mat/0403409), while its gaps are usually too narrow, and its spin splittings have had only one test against measurement (Sakano et al., arXiv:1205.3005)."}, "notes": ["The bands, and so the gap, were made self-consistent with spin–orbit coupling, with no atom moved.", "The crystal has an inversion, which with time reversal keeps every level twofold, so no band's spins are split.", "Coordinates of k are in the reciprocal axes of the conventional cell.", "The remaining notes are on the crystal's structure and ground state.", "The gap in r²SCAN+rVV10 is typically 20 to 30% too narrow, by our tests.", "With spin–orbit coupling a gap in r²SCAN+rVV10 is usually too narrow, so it needn't be nearer the real one than the gap without."], "caution": "Some of these results are doubtful; see the notes after them.", "values": {"r²SCAN_gap_without_the_coupling_eV": 1.95, "r²SCAN_gap_with_the_coupling_eV": 1.69, "valence_top_at": "Γ", "conduction_bottom_at": "zone-boundary point k = (0, 0, 1)", "valence_spin_splitting_meV": 0, "valence_spin_splitting_coefficient_α_eV_Å": 0, "conduction_spin_splitting_meV": 0, "conduction_spin_splitting_coefficient_α_eV_Å": 0}, "structure": {"cell": {"a": 4.92, "c": 34.728}, "sites": [["Ba", "4e", 0, 0, 0.199], ["Ba", "4e", 0, 0, 0.4013], ["Sr", "2a", 0, 0, 0], ["Te", "2b", 0, 0, 0.5], ["Te", "4e", 0, 0, 0.0973], ["Te", "4e", 0, 0, 0.3001]], "relaxed_in": "r²SCAN+rVV10", "starting_structure": "a calculated one from the Alexandria database"}, "ground_state": {"method": "r²SCAN+rVV10", "program": "dft", "energy_above_hull_meV_per_atom": 11, "magnetic_order": "none"}, "notes_on_the_results": {"notes": ["Without the coupling, the valence edge at Γ has three levels within 1.0 meV. With it, the second pair of levels there lies 2.3 meV lower than the first, and the third 246 meV lower. The closest fit to one threefold level has a split-off energy of 244 meV. That doesn't count as a value, since without the coupling another level lies only 237 meV beyond them, and may be among those pairs.", "Without the coupling, the conduction edge isn't a threefold level that lies clear of the other bands, so it gets no split-off energy.", "The remaining notes are on the crystal's structure and ground state.", "Another structure of this formula, one built by analogy with a form of Ba₄CaTe₅, in space group R-3m, lies 6 meV per atom below the crystal."]}, "run_times": {"this_property": ["r²SCAN single point, 2 runs (10 atoms): 7 s (25 k-points) and 13 s (128 k-points) on 4 vCPUs (AMD EPYC).", "r²SCAN single point with band energies, 5 runs (10 atoms, 25 k-points): from 8 s (bands at 6 k-points) to 14 s (bands at 31 k-points) on 4 vCPUs (AMD EPYC), summing to 46 s.", "r²SCAN+SOC single point with band energies (10 atoms, 25 k-points, with a search for the band edges over many further k-points): 14 s on 16 vCPUs (AMD EPYC).", "Together these used 8.1 vCPU-minutes."]}}